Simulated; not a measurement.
{"material": "amorphous Si₇₁B₂₂H₇ at 2.265 g/cm³", "family": "covalent amorphous films", "design": {"base": "Si", "second": "B", "second_percent": 22, "third": "H", "third_percent": 7, "fourth": null, "fourth_percent": 0, "packing": 98}, "nominal_atomic_percent": {"B": 22.0, "H": 7.0, "Si": 71.0}, "method": "Learned potentials (NEPs) cooled 6 melts of about 104 atoms (starting temperature 2200 to 2500 K) at 4.9 to 88 K/ps, at the design's density. Of several coolings of each, the amorphous one of lowest energy was annealed by the learned potential PET-MAD. The amorphous ones were 6 from NEP89. r²SCAN+rVV10 then relaxed each glass's atoms at 0 K. Springs hindered gas molecules from forming while it was hot, and where there is Si they also hinder any O from bonding to C or H. The density is an input. So fast a quench leaves far more dangling bonds than a real film has, and the composition may really crystallise or unmix. VASP then calculated the cells in r²SCAN+rVV10 at one k-point, without spin. A cell counts as relaxed if no force is over 0.15 eV/Å. A learned potential proposes how the ions follow a strain or a field, and directions in which it slides are pinned. That can leave one cell's modulus a fifth too high. The moduli are Voigt's averages, an upper bound. Neighbours are counted within 0.4 Å of the sum of their covalent radii but not across four-membered rings, and their means are over the atoms other than hydrogen. The mean bond length averages each kind of bond's median, and leaves out bonds to hydrogen. The formation energy is from the elements' crystals and molecules, whose runs had their own cutoff and k-meshes, with no correction. The electrons' responses are plain r²SCAN's. The spectrum is of independent electrons on a finer mesh, with the empty bands raised by HSE06's shift. The index is at 633 nm, from ε∞ in a finite field, with that spectrum's dispersion. A defect's absorption can pull a cell's index below √ε∞.", "check_against_measurements": {"summary": "Against measurements on deposited films, at their measured densities, this method's mean error, and its root-mean-square error in a change, were: Young's modulus 15% high and 31% (9 cases, and 4 with no value); index 31% high and 76% (10 cases, and 7 with no value); dielectric constant κ 4% low and 23% (13 cases, and 1 with no value). Over amorphous materials of all sorts, they were 1% high and 2% for 50 bond lengths, and 1% high and 13% for 53 coordination numbers. The index did no better than predicting no change. No formation energy or thermal conductivity was compared.", "properties": {"Young's modulus": {"bar": "missed, with an error in a change of 31%, against a bar of 22% and 143% for predicting no change", "least_change_taken_as_resolved": "37%"}, "dielectric constant κ": {"bar": "missed, with an error in a change of 23%, against a bar of 15% and 40% for predicting no change", "least_change_taken_as_resolved": "27%"}, "mean bond length": {"bar": "missed, with an error in a change of 2.7% among films, against a bar of 2% and 22% for predicting no change", "least_change_taken_as_resolved": "4%"}, "mean coordination number": {"bar": "missed, with an error in a change of 13% (15% among films), against a bar of 10% and 69% for predicting no change", "least_change_taken_as_resolved": "17%"}}, "failed": {"refractive index": "an error in a change of 76%, against a bar of 3.5% and 18% for predicting no change"}}, "caution": "Some of these results are doubtful; see the notes after them.", "density_g_per_cm3": {"mean": 2.265, "standard_error": 0.0, "cells": 6}, "youngs_modulus_gpa": {"mean": 121.79, "standard_error": 2.831, "cells": 6}, "mean_coordination": {"mean": 4.32, "standard_error": 0.038, "cells": 6}, "mean_bond_length_angstrom": {"mean": 2.207, "standard_error": 0.005, "cells": 6}, "formation_energy_ev_per_atom": {"mean": 0.283, "standard_error": 0.014, "cells": 6}, "pressure_gpa": {"mean": -1.123, "standard_error": 0.452, "cells": 6}, "reuss_lower_bound_on_youngs_modulus_gpa": 118.155, "neighbours": {"B": {"B": {"number": 2.613, "median_distance_angstrom": 1.783}, "H": {"number": 0.255, "median_distance_angstrom": 1.205}, "Si": {"number": 2.161, "median_distance_angstrom": 2.053}}, "H": {"B": {"number": 0.814, "median_distance_angstrom": 1.205}, "Si": {"number": 0.279, "median_distance_angstrom": 1.502}}, "Si": {"B": {"number": 0.67, "median_distance_angstrom": 2.053}, "H": {"number": 0.027, "median_distance_angstrom": 1.502}, "Si": {"number": 3.403, "median_distance_angstrom": 2.368}}}, "notes_on_the_results": {"remarks": ["Cell 2 gave no response to a field. Its ε∞ was very uneven or far too large, as a level in the gap can make it, and is left out.", "Cell 3 gave no response to a field. Its gap in r²SCAN is under 0.25 eV, which is too narrow for a finite field.", "Cell 4 gave no response to a field. Its ε∞ was very uneven or far too large, as a level in the gap can make it, and is left out.", "Cell 1's response to a field is kept, but is doubtful. Its gap in r²SCAN is under 0.25 eV on the spectrum's finer mesh, and defect levels often inflate such a cell's ε∞, which here is 15.2.", "HSE06's highest filled and lowest empty levels at Γ, which may be a defect's, lie 0.67, 0.62, 0.46, 0.39 eV apart in the cells. It puts the six levels on each side of the gap 0.35 eV further apart, on average, than r²SCAN does."]}, "run_times": ["melt and quenches on learned NEPs in LAMMPS, and an anneal on PET-MAD-S 1.6, 6 runs (103 to 104 atoms): 3,428 to 5,211 s each on 4 vCPUs (AMD EPYC).", "r²SCAN+rVV10 relaxation in VASP, 6 runs (103 to 104 atoms): 294 to 758 s each on 16 vCPUs (AMD EPYC, Intel Xeon).", "r²SCAN response to a field in VASP, 3 runs (103 to 104 atoms): 1,566 to 1,818 s each on 16 vCPUs (AMD EPYC).", "r²SCAN+rVV10 force constants in VASP, 3 runs (103 to 104 atoms): 551 to 918 s each on 16 vCPUs (AMD EPYC).", "r²SCAN+rVV10 elastic constants in VASP, 6 runs (103 to 104 atoms): 381 to 1,504 s each on 16 vCPUs (AMD EPYC, Intel Xeon).", "HSE06 levels in VASP, 4 runs (103 to 104 atoms): 56 to 80 s each on 16 vCPUs (AMD EPYC, Intel Xeon).", "r²SCAN optical spectrum in VASP, 4 runs (103 to 104 atoms): 278 to 513 s each on 16 vCPUs (AMD EPYC, Intel Xeon).", "r²SCAN response to a field in VASP, with no result: 49 s on 16 vCPUs (Intel Xeon)."]}